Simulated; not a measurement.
{"material": "amorphous SiO₂/largely crystalline HfO₂ with an oxide layer of 75% Tm and 25% Po", "family": "dipole layers between amorphous silica and largely crystalline hafnia", "design": {"dopant": "Po", "codopant": "Tm", "share": 75}, "added_cations_1e14_per_cm2": {"Po": 1.81, "Tm": 5.44}, "method": "Learned potentials made this structure. NEP89 quenched the two films, and PET-MAD relaxed them, and then, with every mass set to 25 u, melted the middle of the stack at 5000 K, held it at 3200 K for 4.5 ps, cooled it to 1400 K in 9 ps and then to 100 K, and relaxed it. r²SCAN in our DFT code at 500 eV (PAW, Γ point, dipole correction) then relaxed it for up to 12 steps, towards 0.12 eV/Å. Atoms tagged 0 stayed where the potentials put them, and those tagged 2 moved as one body. The undoped stacks' and crystalline oxides' values were calculated beforehand in our DFT code, with the same PAW files. A threshold shift is the vacuum step of a blank, which is the same stack with a layer of HfO₂, less this stack's. The learned potential is poor for open 4f shells, so it melted Lu in place of Tm, and only the DFT relaxation tells the two apart. There Tm is trivalent, with its 4f electrons held in the core, so their levels are left out of the gap.", "check_against_measurements": "This method missed its check: for six elements, differences between mean shifts were 0.32 V off, where 0.25 was allowed and predicting no change gives 0.44. That supports a large change's direction, and not its size. The other quantities are unchecked. No measured shift was compared for Po. No measured shift was compared for Tm.", "limits": "There is no silicon channel, gate metal or fixed charge, and the layer was put at the interface by hand. The potentials have no explicit long-range electrostatics. PET-MAD's energies favour large dipoles more than r²SCAN's do, so it probably exaggerates differences between layers. The slab's free faces can set its gap. The melt's height is fixed by an assumed volume for each oxide, which the added thickness mostly repeats.", "note": "This is one small glass. Its step scatters from glass to glass by 0.6 to 1.2 V, depending on the layer, so only the mean of many is a prediction. A state's shares are as our DFT code divides it among the atoms, and another division would give other shares.", "caution": "Some of these results are doubtful; see the notes after them.", "zero_of_the_shifts": "The blank only adds HfO₂ to HfO₂, which should shift nothing, yet its vacuum step lies 0.26 ± 0.05 V from that of the stack with no layer, for an unknown cause. So the zero of these shifts is unsure by about that much, and those from the blank were mostly more negative than the measured ones.", "threshold_shift_of_all_cells_V": {"mean": -0.529, "standard_error": 0.073, "cells": 125, "mean_from_the_stack_with_no_layer": -0.262}, "r2SCAN": {"vacuum_step_hafnia_less_silica_eV": -0.745, "slab_gap_eV": 2.671, "highest_filled_state_shares": {"Si": 0.0, "O": 0.95, "Hf": 0.05, "Tm": 0.0, "Po": 0.0}, "lowest_empty_state_shares": {"Si": 0.02, "O": 0.47, "Hf": 0.01, "Tm": 0.01, "Po": 0.49}, "threshold_shift_V": -0.882, "largest_force_left_eV_per_angstrom": 0.05, "dopants": {"Po": {"effective_coordination_number": 3.36, "oxygen_bond_angstrom": 2.032, "share_of_its_oxygens_on_Si": 0.57, "share_of_its_oxygens_on_Hf": 0.43}, "Tm": {"effective_coordination_number": 5.21, "oxygen_bond_angstrom": 2.175, "share_of_its_oxygens_on_Si": 0.36, "share_of_its_oxygens_on_Hf": 0.68}}, "Si_O_Si_bridges": 39, "oxygens_on_one_Si": 19, "O_O_bonds": 0}, "structure_from_the_learned_potentials": {"cell_angstrom": [10.5, 10.5, 29.0], "elements": "Si Si O O Si O O Si O Si Si Si O O O O Si Si O O O O Si O O O O O Si O Si O O O O O Si O Si O Si O O O O O O O O O Si O Si Si Si Si O Si O O O O O Si Si O O O O O O Si O O O O O O Hf O O O O O Hf O O Hf O Hf O O Hf O O O Hf Hf O Hf Hf O O Hf O O O O Hf Hf O Hf Hf Hf O O O O Hf O O O O O O O Hf O Hf Hf O O Hf O O O O Hf Hf Hf O Hf O O Tm O O Po Tm O O O Po Tm O O Tm O O O O Tm O O Tm", "tags": "100111101110010111010010101001011010100111000111111010001110000100111010112212212112222221111121121222211212222121211112221111112122212121211122111111111111111111111", "positions_angstrom": [[2.83, 5.633, 16.359], [10.06, 7.42, 6.123], [2.42, 7.739, 7.262], [3.595, 7.936, 9.53], [10.433, 9.237, 13.567], [3.315, 6.006, 11.44], [8.217, 3.58, 10.276], [6.4, 3.985, 6.67], [5.839, 10.194, 10.676], [1.459, 2.083, 11.473], [8.725, 2.323, 11.22], [7.18, 6.887, 5.817], [9.618, 8.591, 7.175], [2.29, 3.526, 11.419], [2.889, 2.609, 8.186], [0.68, 9.462, 9.506], [8.654, 9.516, 20.11], [8.818, 4.161, 8.864], [6.654, 5.325, 5.727], [0.02, 5.428, 11.546], [2.307, 5.9, 5.466], [6.117, 7.909, 5.086], [3.7, 4.406, 11.285], [0.992, 3.598, 6.66], [4.259, 4.233, 9.773], [8.722, 7.001, 5.257], [9.586, 7.78, 10.679], [6.251, 1.048, 8.233], [8.091, 9.01, 7.54], [4.848, 4.026, 12.301], [3.432, 8.661, 8.112], [2.059, 1.058, 10.358], [1.736, 1.486, 12.949], [0.709, 1.144, 8.107], [10.301, 3.416, 8.705], [4.889, 4.062, 7.239], [9.27, 6.199, 10.801], [2.571, 5.163, 7.94], [4.986, 8.916, 5.711], [1.669, 7.905, 11.364], [1.594, 0.193, 9.05], [10.483, 9.808, 12.044], [0.806, 8.001, 5.219], [0.138, 6.085, 6.884], [6.625, 2.439, 6.088], [6.461, 8.786, 13.093], [8.05, 1.076, 10.415], [7.97, 6.065, 11.776], [10.363, 2.252, 11.257], [9.105, 5.709, 9.279], [3.246, 7.591, 11.059], [2.778, 10.134, 8.104], [0.346, 8.742, 10.884], [1.266, 2.675, 7.994], [3.678, 4.028, 8.306], [6.469, 0.862, 6.609], [5.488, 9.852, 18.759], [5.38, 9.644, 12.17], [8.084, 2.673, 12.636], [7.447, 4.266, 7.869], [7.717, 10.283, 6.552], [4.834, 8.659, 7.318], [3.55, 8.438, 5.025], [6.92, 0.255, 9.592], [1.484, 5.181, 6.714], [7.299, 7.582, 7.302], [6.73, 5.78, 14.216], [7.75, 9.476, 9.029], [8.996, 9.458, 14.246], [5.354, 0.035, 5.684], [4.114, 6.396, 15.762], [2.321, 7.546, 5.647], [8.513, 0.612, 16.704], [8.318, 5.596, 17.896], [3.684, 4.325, 23.924], [6.129, 7.819, 23.972], [0.053, 4.585, 19.94], [6.449, 6.068, 22.16], [7.566, 0.82, 22.44], [2.985, 4.091, 15.824], [3.728, 6.064, 21.964], [0.521, 1.959, 18.733], [2.408, 7.848, 20.177], [8.983, 9.567, 21.963], [7.566, 4.319, 22.446], [8.937, 7.82, 23.921], [3.683, 0.82, 23.915], [2.317, 7.817, 22.442], [6.124, 0.815, 23.965], [2.115, 10.075, 16.045], [3.081, 2.75, 18.215], [2.623, 9.588, 18.15], [6.414, 8.059, 18.631], [3.692, 9.142, 15.648], [8.93, 0.822, 23.916], [6.53, 8.154, 16.52], [1.004, 8.462, 18.717], [10.231, 6.067, 23.549], [0.423, 9.18, 16.914], [2.318, 4.319, 22.446], [4.982, 9.565, 23.543], [6.448, 2.57, 22.158], [1.203, 9.568, 22.162], [4.049, 2.633, 19.934], [2.635, 4.265, 20.316], [6.128, 4.314, 23.975], [10.261, 7.561, 13.333], [8.976, 2.573, 21.964], [4.98, 6.066, 23.551], [2.314, 0.819, 22.444], [3.727, 2.575, 21.965], [9.956, 5.824, 16.51], [7.569, 7.817, 22.445], [1.356, 3.767, 18.738], [1.198, 6.067, 22.155], [3.095, 0.828, 20.333], [5.927, 4.157, 16.52], [7.939, 7.918, 20.283], [9.155, 5.85, 19.831], [8.935, 4.325, 23.921], [3.73, 9.565, 21.959], [1.197, 2.568, 22.154], [5.106, 4.406, 20.02], [7.793, 0.414, 20.242], [3.031, 1.412, 15.474], [8.774, 7.052, 15.575], [9.78, 2.061, 17.284], [10.232, 9.432, 19.774], [10.23, 9.567, 23.551], [3.98, 5.986, 19.753], [0.879, 7.815, 23.971], [0.873, 0.819, 23.973], [4.979, 2.568, 23.55], [4.188, 8.521, 11.937], [0.878, 4.315, 23.972], [7.764, 4.59, 20.36], [3.686, 7.818, 23.914], [3.786, 9.512, 19.812], [10.228, 2.568, 23.548], [6.007, 6.094, 16.058], [0.123, 3.936, 17.013], [7.007, 0.795, 18.117], [6.453, 9.566, 22.152], [8.976, 6.07, 21.963], [6.871, 4.366, 12.605], [1.275, 9.484, 14.345], [10.487, 6.804, 18.288], [0.966, 5.918, 13.313], [7.971, 7.414, 13.531], [5.605, 6.222, 18.216], [4.936, 0.264, 13.204], [8.068, 9.338, 18.417], [1.615, 2.641, 14.658], [6.739, 4.16, 18.589], [1.43, 6.306, 15.844], [10.146, 4.922, 14.442], [5.467, 9.832, 15.023], [5.583, 2.183, 18.713], [5.852, 0.868, 16.419], [0.457, 1.353, 15.697], [2.754, 5.614, 18.021], [4.536, 2.556, 16.641], [8.094, 2.558, 18.203], [4.967, 7.766, 20.07], [8.892, 9.078, 16.373]]}, "structure_after_r2SCAN": {"cell_angstrom": [10.5, 10.5, 29.0], "elements": "Si Si O O Si O O Si O Si Si Si O O O O Si Si O O O O Si O O O O O Si O Si O O O O O Si O Si O Si O O O O O O O O O Si O Si Si Si Si O Si O O O O O Si Si O O O O O O Si O O O O O O Hf O O O O O Hf O O Hf O Hf O O Hf O O O Hf Hf O Hf Hf O O Hf O O O O Hf Hf O Hf Hf Hf O O O O Hf O O O O O O O Hf O Hf Hf O O Hf O O O O Hf Hf Hf O Hf O O Tm O O Po Tm O O O Po Tm O O Tm O O O O Tm O O Tm", "tags": "100111101110010111010010101001011010100111000111111010001110000100111010112212212112222221111121121222211212222121211112221111112122212121211122111111111111111111111", "positions_angstrom": [[2.717, 5.668, 16.359], [10.06, 7.42, 6.123], [2.42, 7.739, 7.262], [3.578, 7.932, 9.527], [10.39, 9.271, 13.578], [3.27, 6.0, 11.421], [8.195, 3.568, 10.28], [6.4, 3.985, 6.67], [5.788, 10.19, 10.645], [1.419, 2.089, 11.491], [8.684, 2.311, 11.23], [7.18, 6.887, 5.817], [9.618, 8.591, 7.175], [2.246, 3.535, 11.409], [2.889, 2.609, 8.186], [0.682, 9.461, 9.51], [8.564, 9.553, 20.132], [8.808, 4.157, 8.876], [6.654, 5.325, 5.727], [-0.026, 5.428, 11.573], [2.307, 5.9, 5.466], [6.117, 7.909, 5.086], [3.653, 4.405, 11.281], [0.992, 3.598, 6.66], [4.246, 4.221, 9.78], [8.722, 7.001, 5.257], [9.581, 7.782, 10.676], [6.251, 1.048, 8.233], [8.091, 9.01, 7.54], [4.792, 4.04, 12.318], [3.432, 8.661, 8.112], [2.029, 1.069, 10.367], [1.681, 1.527, 12.976], [0.709, 1.144, 8.107], [10.288, 3.417, 8.698], [4.889, 4.062, 7.239], [9.245, 6.206, 10.813], [2.571, 5.163, 7.94], [4.986, 8.916, 5.711], [1.654, 7.917, 11.381], [1.591, 0.194, 9.057], [10.456, 9.82, 12.045], [0.806, 8.001, 5.219], [0.138, 6.085, 6.884], [6.625, 2.439, 6.088], [6.428, 8.854, 13.078], [8.015, 1.066, 10.424], [7.941, 6.092, 11.786], [10.32, 2.244, 11.265], [9.079, 5.704, 9.294], [3.217, 7.584, 11.055], [2.778, 10.134, 8.104], [0.336, 8.749, 10.894], [1.266, 2.675, 7.994], [3.678, 4.028, 8.306], [6.469, 0.862, 6.609], [5.387, 9.91, 18.774], [5.327, 9.658, 12.148], [8.023, 2.658, 12.639], [7.447, 4.266, 7.869], [7.717, 10.283, 6.552], [4.834, 8.659, 7.318], [3.55, 8.438, 5.025], [6.896, 0.247, 9.59], [1.484, 5.181, 6.714], [7.299, 7.582, 7.302], [6.64, 5.855, 14.204], [7.742, 9.477, 9.027], [8.952, 9.499, 14.25], [5.354, 0.035, 5.684], [3.996, 6.43, 15.744], [2.321, 7.546, 5.647], [8.406, 0.651, 16.706], [8.223, 5.631, 17.904], [3.608, 4.368, 23.944], [6.053, 7.862, 23.992], [-0.039, 4.651, 19.965], [6.373, 6.11, 22.179], [7.49, 0.862, 22.459], [2.864, 4.124, 15.815], [3.652, 6.107, 21.983], [0.396, 2.013, 18.756], [2.321, 7.877, 20.187], [8.906, 9.61, 21.982], [7.49, 4.361, 22.465], [8.86, 7.862, 23.94], [3.606, 0.863, 23.934], [2.241, 7.859, 22.461], [6.048, 0.858, 23.984], [2.043, 10.092, 16.083], [2.968, 2.802, 18.23], [2.531, 9.613, 18.168], [6.312, 8.117, 18.643], [3.636, 9.194, 15.674], [8.854, 0.864, 23.936], [6.444, 8.228, 16.502], [0.917, 8.473, 18.728], [10.154, 6.11, 23.568], [0.342, 9.173, 16.921], [2.241, 4.361, 22.466], [4.906, 9.608, 23.563], [6.372, 2.612, 22.177], [1.126, 9.611, 22.181], [3.945, 2.691, 19.953], [2.536, 4.306, 20.326], [6.052, 4.357, 23.995], [10.213, 7.592, 13.342], [8.9, 2.615, 21.983], [4.903, 6.109, 23.571], [2.238, 0.862, 22.464], [3.651, 2.618, 21.985], [9.833, 5.85, 16.544], [7.493, 7.86, 22.465], [1.242, 3.811, 18.763], [1.122, 6.11, 22.174], [3.018, 0.875, 20.339], [5.829, 4.232, 16.506], [7.836, 7.967, 20.302], [9.056, 5.899, 19.868], [8.858, 4.368, 23.941], [3.654, 9.608, 21.979], [1.121, 2.611, 22.174], [5.005, 4.47, 20.027], [7.711, 0.451, 20.254], [2.966, 1.436, 15.488], [8.691, 7.09, 15.582], [9.674, 2.102, 17.296], [10.14, 9.431, 19.784], [10.153, 9.609, 23.57], [3.879, 6.041, 19.77], [0.803, 7.858, 23.991], [0.797, 0.862, 23.993], [4.903, 2.61, 23.57], [4.18, 8.49, 11.934], [0.801, 4.358, 23.991], [7.677, 4.641, 20.37], [3.61, 7.861, 23.933], [3.694, 9.558, 19.832], [10.152, 2.611, 23.568], [5.888, 6.163, 16.048], [0.027, 3.958, 17.006], [6.905, 0.851, 18.122], [6.377, 9.609, 22.171], [8.9, 6.112, 21.983], [6.833, 4.392, 12.622], [1.227, 9.517, 14.362], [10.388, 6.829, 18.299], [0.838, 5.924, 13.356], [7.92, 7.463, 13.537], [5.502, 6.29, 18.199], [4.836, 0.286, 13.152], [7.973, 9.376, 18.434], [1.536, 2.628, 14.705], [6.634, 4.222, 18.602], [1.311, 6.322, 15.835], [9.995, 4.955, 14.419], [5.404, 9.907, 15.011], [5.476, 2.247, 18.716], [5.753, 0.942, 16.426], [0.4, 1.355, 15.752], [2.646, 5.658, 18.017], [4.432, 2.619, 16.666], [7.988, 2.604, 18.206], [4.881, 7.811, 20.079], [8.798, 9.114, 16.39]]}, "notes_on_the_results": {"known_limit": "Where our DFT code holds a lanthanide's 4f shell in the core, it uses pslibrary's PAW files with an added f projector. That projector was set by agreement with VASP, so a repeat in VASP isn't wholly independent. "}, "run_times": ["melt and quench of 2 cells with the learned potential PET-MAD, 64 runs (165 atoms): 2,279 to 7,648 s each on 4 vCPUs (AMD EPYC, Intel Xeon).", "r²SCAN relaxation in our DFT code, 127 runs (165 atoms): 363 to 1,879 s each on 16 vCPUs (AMD EPYC, Intel Xeon).", "HSE06 single point in our DFT code, 4 runs (165 atoms): 775 to 1,304 s each on 16 vCPUs (AMD EPYC, Intel Xeon)."]}